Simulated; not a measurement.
{"formula": "NiAuZn4", "space_group": "C2/m", "property": "electric field gradients and quadrupole couplings", "method": {"name": "r²SCAN", "program": "dft", "known_error": "These runs use's own PAW data, which differ from the ground state's."}, "notes": ["The gradients are for atoms at rest. Vzz is the tensor's principal value of largest size. A coupling is the size of eQVzz/h, for the isotope's tabulated quadrupole moment Q (Stone, IAEA, INDC(NDS)-0833, 2021). A site's number counts its element's sites in the structure's order.", "Spin–orbit coupling is left out, which can move the gradients at and beside Au. In our tests it moved some heavy elements' by next to nothing, and Bi's in Bi₂Se₃ by over half."], "caution": "Some of these results are doubtful; see the notes after them.", "structure": {"cell": {"a": 8.61, "b": 3.566, "c": 5.655, "beta": 108.66}, "sites": [["Ni", "2a", 0, 0, 0], ["Au", "2c", 0, 0, 0.5], ["Zn", "4i", 0.334, 0, 0.1508], ["Zn", "4i", 0.3387, 0, 0.6904]], "relaxed_in": "r²SCAN", "starting_structure": "a calculated one from the Alexandria database"}, "values": {"sites": {"Ni": {"Vzz_1e21_V_per_m2": null}, "Au": {"Vzz_1e21_V_per_m2": 12.0, "asymmetry": 0.95, "Vzz_axis": "along b", "isotope": "197Au", "quadrupole_coupling_size_MHz": 159, "highest_NQR_line_MHz": 90.8}, "Zn1": {"Vzz_1e21_V_per_m2": -1.95, "asymmetry": 0.63, "isotope": "67Zn", "quadrupole_coupling_size_MHz": 5.76, "highest_NQR_line_MHz": 1.62}, "Zn2": {"Vzz_1e21_V_per_m2": 0.81, "asymmetry": 0.24, "isotope": "67Zn", "quadrupole_coupling_size_MHz": 2.39, "highest_NQR_line_MHz": 0.711}}}, "ground_state": {"method": "r²SCAN", "program": "dft", "energy_above_hull_meV_per_atom": 49, "magnetic_order": "none"}, "notes_on_the_results": {"notes": ["In 10²¹ V/m², Vzz comes out as +0.41 (asymmetry 0.80) at Ni. That isn't given as a value, since it changes much with the k-points.", "By Löwdin's projections in the DFT code, Au's d orbitals hold 9.76 electrons, and dxy + dx²−y² − (dxz + dyz)/2 − dz² is −0.01, with z along the axis of Vzz. These counts move charge from anions to cations, so they compare only between sites with like neighbours, and to about 0.03 electron. A positive imbalance makes Vzz more positive, but uneven p orbitals, which aren't counted, often outweigh it.", "The gradient at Au is less sure than the known error says. Those of linear gold(I) were 11 to 38% too small, and those of square-planar gold(III) up to 1.9 mm/s off, most of all where the measured one is near zero.", "At Zn1 and Zn2, a coarser mesh of k-points may change the gradient by up to a quarter, or by 0.04 × 10²¹ V/m² where it is small.", "Where the asymmetry is near 1, Vzz's sign and axis say little."]}, "run_times": {"this_property": ["r²SCAN single point with electric field gradients (6 atoms, 5,400 k-points): 19 s on 16 vCPUs (Intel Xeon).", "r²SCAN single point with electric field gradients on a coarser k-mesh as a check (6 atoms, 2,304 k-points): 43 s on 4 vCPUs (Intel Xeon).", "r²SCAN single point (6 atoms, 1,323 k-points): 14 s on 16 vCPUs (AMD EPYC).", "Together these used 12 vCPU-minutes."]}}